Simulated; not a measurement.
{"formula": "NaTlCeS3", "space_group": "P2_1/m", "property": "Bader charges", "method": {"name": "r²SCAN+rVV10, with Bader's analysis of the density", "program": "our DFT code", "known_error": "In our tests on over 100 crystals, our DFT code's and VASP's mean charges of an element differed by 0.01 e in the median, and by about 0.3 e at most, in perchlorates, where our DFT code's match a calculation with all the electrons."}, "notes": ["Sites are numbered by element in the order of the structure's list, and are given only where an element's atoms differ by 0.05 e or more.", "A Bader charge is not an oxidation state: in a salt it's usually smaller, and in an alloy it also counts how the atoms share the space.", "Our own script averages the atoms' charges, and gives any maximum of the density on a bond between two like atoms of a non-metal or metalloid to those atoms.", "The values leave out spin–orbit coupling.", "The remaining notes are on the crystal's structure and ground state.", "r²SCAN leaves the 4f electron of trivalent Ce at the Fermi level, which can make an insulator a metal. A partly filled 4f shell has several states in r²SCAN, and a calculation can end in one that is up to 0.1 eV per atom above the lowest.", "Without spin–orbit coupling, a narrow gap in r²SCAN+rVV10 of a compound of Sb, Te, Hg or Tl can be too wide as well as too narrow.", "With spin–orbit coupling a gap in r²SCAN+rVV10 is usually too narrow, so it needn't be nearer the real one than the gap without."], "caution": "The crystal's structure or ground state is in some doubt; see the notes after the results.", "structure": {"cell": {"a": 7.657, "b": 4.098, "c": 9.654, "beta": 93.34}, "sites": [["Na", "2e", 0.2319, 0.25, 0.4872], ["Tl", "2e", 0.9418, 0.25, 0.8377], ["Ce", "2e", 0.5775, 0.25, 0.189], ["S", "2e", 0.3119, 0.25, 0.979], ["S", "2e", 0.5697, 0.25, 0.6725], ["S", "2e", 0.8814, 0.25, 0.3317]], "relaxed_in": "r²SCAN+rVV10", "starting_structure": "a calculated one from the Alexandria database"}, "values": {"mean_charges_e": {"Na": 0.87, "Tl": 0.57, "Ce": 1.95, "S": -1.13}, "charges_of_unlike_sites_e": {"S1": -1.06, "S2": -1.18, "S3": -1.15}, "mean_basin_volumes_Å3": {"Na": 9.8, "Tl": 28.9, "Ce": 18.7, "S": 31.3}}, "ground_state": {"method": "r²SCAN+rVV10", "program": "our DFT code", "energy_above_hull_meV_per_atom": 43, "magnetic_order": "none"}, "notes_on_the_results": {"notes": ["The remaining notes are on the crystal's structure and ground state.", "Its Ce comes out tetravalent, with no moment, which is doubtful in a compound without N, O, F or Cl: in our tests Ce was trivalent in all 30 such compounds that had a gap and a measured structure, though most of their formulas ask for that. So the real crystal, if it exists, may have moments on Ce, and then a narrower gap or none, whatever the method's usual error."]}, "run_times": {"this_property": ["Our DFT code, r²SCAN+rVV10 single point with Bader charges (12 atoms, 140 k-points): 28 s on 16 vCPUs (Intel Xeon)."]}}